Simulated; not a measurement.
{"formula": "Sr2Pd5Sb2", "space_group": "P4/mmm", "property": "plasma frequency and Fermi velocity", "method": {"name": "r²SCAN", "program": "The DFT code and BoltzTraP2 26.3.1", "known_error": "In our tests on 28 metals, its plasma frequencies missed the measured ones by 13% in the median and were mostly too high, most of all in the magnets Fe and FeSn, at 1.7 and 2.6 times the measured."}, "notes": ["BoltzTraP2 interpolated the bands from 108 irreducible k-points. The sums over the Fermi surface are at 300 K, without spin–orbit coupling. The plasma frequency is Drude's, unscreened. All electrons are taken to have one mean free path λ, which isn't calculated. Correlations that make electrons heavier are left out."], "structure": {"cell": {"a": 4.763, "c": 8.701}, "sites": [["Sr", "1a", 0, 0, 0], ["Sr", "1b", 0, 0, 0.5], ["Pd", "1c", 0.5, 0.5, 0], ["Pd", "4i", 0, 0.5, 0.2086], ["Sb", "2h", 0.5, 0.5, 0.3259]], "relaxed_in": "r²SCAN", "starting_structure": "a calculated one from the Alexandria database"}, "values": {"plasma_frequency_eV": 4.69, "rms_fermi_velocity_1e5_m_per_s": 6.78, "resistivity_times_mean_free_path_1e-16_ohm_m2": 16.4, "lowest_plasma_frequency_eV": 4.53, "highest_plasma_frequency_eV": 5.0, "resistivity_times_mean_free_path_along_best_axis_1e-16_ohm_m2": 15.3, "resistivity_times_mean_free_path_along_worst_axis_1e-16_ohm_m2": 17.0}, "ground_state": {"method": "r²SCAN", "program": "dft", "energy_above_hull_meV_per_atom": 100, "magnetic_order": "none"}, "notes_on_the_results": {"notes": ["The plasma frequency is 4.53 eV in the ab plane and 5.00 along c, with a root mean square of 4.69. On their own k-mesh, these sums have 0.40 states per eV and atom at the Fermi level.", "The resistivity times λ is 17.0 × 10⁻¹⁶ Ω m² in the ab plane and 15.3 along c, with a harmonic mean of 16.4."]}, "run_times": {"this_property": ["r²SCAN single point with band energies (9 atoms, 216 k-points, bands at 50 k-points): 31 s on 4 vCPUs (Intel Xeon).", "r²SCAN single point with band energies, 2 runs (9 atoms, 216 k-points): 10 s (bands at 108 k-points) and 35 s (bands at 320 k-points) on 16 vCPUs (Intel Xeon).", "BoltzTraP2, band interpolation and Boltzmann transport, 2 runs (9 atoms, 4 bands): 5 s (108 irreducible k-points) and 6 s (50 irreducible k-points) on 4 vCPUs (AMD EPYC).", "Together these used 15 vCPU-minutes."]}}